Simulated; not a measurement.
{"formula": "K2ZrW3O12", "space_group": "R-3m", "property": "Bader charges", "method": {"name": "r²SCAN, with Bader's analysis of the density", "program": "our DFT code", "known_error": "In our tests on over 100 crystals, our DFT code's and VASP's mean charges of an element differed by 0.01 e in the median, and by about 0.3 e at most, in perchlorates, where our DFT code's match a calculation with all the electrons."}, "notes": ["Sites are numbered by element in the order of the structure's list, and are given only where an element's atoms differ by 0.05 e or more.", "A Bader charge is not an oxidation state: in a salt it's usually smaller, and in an alloy it also counts how the atoms share the space.", "Our own script averages the atoms' charges, and gives any maximum of the density on a bond between two like atoms of a non-metal or metalloid to those atoms.", "The values leave out spin–orbit coupling.", "The remaining notes are on the crystal's structure and ground state.", "In a wide-gap oxide of Ti, V, Nb, Ta, Mo or W, the gap in r²SCAN is typically 0 to 15% below the measured edge of absorption, by our tests.", "With spin–orbit coupling a gap in r²SCAN is usually too narrow, so it needn't be nearer the real one than the gap without."], "structure": {"cell": {"a": 7.322, "c": 18.285}, "sites": [["K", "6c", 0, 0, 0.3388], ["Zr", "3a", 0, 0, 0], ["W", "9d", 0.5, 0, 0.5], ["O", "18h", 0.1215, 0.8785, 0.184], ["O", "18h", 0.1336, 0.8664, 0.9336]], "relaxed_in": "r²SCAN", "starting_structure": "a calculated one from the Alexandria database"}, "values": {"mean_charges_e": {"K": 0.92, "Zr": 2.72, "W": 3.2, "O": -1.18}, "charges_of_unlike_sites_e": {"O1": -1.15, "O2": -1.21}, "mean_basin_volumes_Å3": {"K": 23.6, "Zr": 10.1, "W": 8.6, "O": 15.7}}, "ground_state": {"method": "r²SCAN", "program": "our DFT code", "energy_above_hull_meV_per_atom": 42, "magnetic_order": "none"}, "notes_on_the_results": {"notes": ["The basins leave out 4% of the cell, where the density is under 0.001 electrons per bohr³."]}, "run_times": {"this_property": ["Our DFT code, r²SCAN single point with Bader charges (18 atoms, 5×5×5 k-mesh): 37 s on 4 vCPUs (Intel Xeon)."]}}